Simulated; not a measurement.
{"formula": "Hf2GaAl3", "space_group": "R-3m", "property": "optical response and colour of a metal", "method": {"name": "r²SCAN", "program": "dft", "known_error": "In our tests on 21 metals, its reflectance near 633 nm missed the measured one by 4 percentage points in the median, but by 19 to 28 in copper, TiN and AuAl₂, and in an earlier test by 38 in VN."}, "notes": ["The spectrum is that of independent particles, without local fields or spin–orbit coupling. The free electrons' damping isn't calculated, but taken as 0.1 eV. The transitions between bands are smeared by 0.1 eV, and their lifetimes, which would smooth peaks and dips, are left out.", "A reflectance is a flat surface's at normal incidence, and the colour is that of its mirror reflection in daylight. They and ε are means over polarisations. The film is free-standing and has that mean ε, and the sunlight is AM1.5G. The sphere is far smaller than the wavelength, and a value for a range is a mean over photon energy.", "The lowest plasmon is taken as the first energy at which ε₁ rises through zero with an ε₂ under 2, or under 5 if that zero is sharp. The strongest peak of energy loss can lie far higher. Over 8 eV ε₁ often grazes zero, so the plasmon can be many eV wide, and another zero could have counted. Its energy hasn't been tested against measurement."], "values": {"unscreened_plasma_energy_of_free_electrons_eV": 2.35, "least_unscreened_plasma_energy_over_polarisations_eV": 2.27, "polarisation_of_plasmon_and_onset": "none, as they are those of the mean ε", "lowest_plasmon_eV": 17.06, "interband_onset_eV": null, "reflectance_percent": {"450 nm": 58, "550 nm": 56, "633 nm": 59, "650 nm": 59}, "permittivity_at_633_nm": {"ε1": 5.9, "ε2": 33}, "interband_ε2": {"0.5 eV": 56, "0.75 eV": 40, "1 eV": 34, "1.25 eV": 30, "1.5 eV": 36, "2 eV": 33, "3 eV": 21, "5 eV": 11}, "colour_CIELAB": {"L*": 80, "a*": 2, "b*": 0, "C*": 2}, "sunlight_absorbed_by_an_opaque_piece_percent": 42, "daylight_through_a_10_nm_film_percent": 15, "width_of_hyperbolic_range_eV": 0.0, "absorption_of_a_small_sphere_in_water_um2_per_um3": {"400 to 700 nm": 10, "700 to 1350 nm": 3.3}, "mean_interband_ε2_from_800_to_2500_nm": 37}, "structure": {"cell": {"a": 5.25, "c": 12.732}, "sites": [["Hf", "6c", 0, 0, 0.3763], ["Ga", "3a", 0, 0, 0], ["Al", "9d", 0.5, 0, 0.5]], "relaxed_in": "r²SCAN", "starting_structure": "a calculated one from the Alexandria database"}, "ground_state": {"method": "r²SCAN", "program": "dft", "energy_above_hull_meV_per_atom": 8, "magnetic_order": "none"}, "notes_on_the_results": {"notes": ["The free electrons' plasma energy is 2.35 eV (2.3 across c and 2.5 along c). The mean ε₁ first rises through zero at 0.53 eV, but with an ε₂ of 56 that is too damped to count as a plasmon. The lowest zero that is sharp, or has little loss, is the plasmon at 17.06 eV.", "The mean ε₂ of the transitions between bands is already over 1 at 0.3 eV, the lowest energy that is looked at, so no onset is given. A clear window, in which it stays under 1 just above the plasmon, is looked for only where the plasmon lies under 5 eV.", "The absorption of a small sphere of it in water has no strong, clear peak between 0.5 and 5 eV, but rises to 44 μm² per μm³ by 5 eV. The sphere's plasmon needs ε₁ near −3.5 and a small ε₂.", "From 2.03 eV to 2.16 eV, ε₁ is negative for one polarisation and positive for another, and that is the widest of several such stretches. But to count as hyperbolic it has to be larger in size than ε₂ in both, and no such range is 0.05 eV wide. Within that stretch it comes nearest at 2.08 eV, where ε is 2.9 + 32i across c and −0.72 + 28i along c."]}, "run_times": {"this_property": ["r²SCAN single point with independent-particle optics (6 atoms, 676 k-points, 338-point k-mesh for the optics, 79 bands, k·p interpolation between the k-points): 42 s on 4 vCPUs (AMD EPYC)."]}}